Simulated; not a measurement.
{"formula": "Ta2VPt", "space_group": "Ama2", "property": "plasma frequency and Fermi velocity", "method": {"name": "r²SCAN", "program": "The DFT code and BoltzTraP2 26.3.1", "known_error": "In our tests on 28 metals, its plasma frequencies missed the measured ones by 13% in the median and were mostly too high, most of all in the magnets Fe and FeSn, at 1.7 and 2.6 times the measured."}, "notes": ["BoltzTraP2 interpolated the bands from 1148 irreducible k-points. The sums over the Fermi surface are at 300 K, without spin–orbit coupling. The plasma frequency is Drude's, unscreened. All electrons are taken to have one mean free path λ, which isn't calculated. Correlations that make electrons heavier are left out.", "These are the figures of the magnetic order that is given, and can change much with that order.", "The remaining notes are on the crystal's structure and ground state.", "r²SCAN can give a metal moments that are too large, or that the real one lacks, and can choose the wrong order."], "caution": "The crystal's structure or ground state is in some doubt; see the notes after the results.", "values": {"plasma_frequency_eV": 2.53, "rms_fermi_velocity_1e5_m_per_s": 2.14, "resistivity_times_mean_free_path_1e-16_ohm_m2": 19.2, "lowest_plasma_frequency_eV": 2.21, "highest_plasma_frequency_eV": 2.71, "resistivity_times_mean_free_path_along_best_axis_1e-16_ohm_m2": 17.5, "resistivity_times_mean_free_path_along_worst_axis_1e-16_ohm_m2": 23.8}, "structure": {"cell": {"a": 5.113, "b": 7.153, "c": 7.088}, "sites": [["Ta", "4a", 0, 0, 0], ["Ta", "4b", 0.25, 0.1259, 0.3869], ["V", "4b", 0.25, 0.3757, 0.1374], ["Pt", "4b", 0.25, 0.2538, 0.7585]], "relaxed_in": "r²SCAN", "starting_structure": "a calculated one from the Open Quantum Materials Database"}, "ground_state": {"method": "r²SCAN", "program": "dft", "energy_above_hull_meV_per_atom": 10, "magnetic_order": "antiferromagnetic", "kind_of_order_is_decided_in_this_method": false}, "notes_on_the_results": {"notes": ["The plasma frequency is 2.71 eV along a, 2.63 along c and 2.21 along b, with a root mean square of 2.53. On their own k-mesh, these sums have 0.86 states per eV and atom at the Fermi level.", "The resistivity times λ is 17.5 × 10⁻¹⁶ Ω m² along c, 17.5 along a and 23.8 along b, with a harmonic mean of 19.2.", "The remaining notes are on the crystal's structure and ground state.", "The magnetic order is undecided, since the lowest states are too close to rank with confidence."]}, "run_times": {"this_property": ["r²SCAN single point with band energies, 6 runs (8 atoms, 700 k-points, spin-polarised): from 34 s (bands at 450 k-points) to 88 s (bands at 320 k-points) on 16 vCPUs, summing to 6.4 min.", "BoltzTraP2, band interpolation and Boltzmann transport, 3 runs (8 atoms, 14 bands): from 7 s (182 irreducible k-points) to 9 s (1,148 irreducible k-points) on 4 vCPUs, summing to 24 s.", "Together these used 1.7 vCPU-hours."]}}